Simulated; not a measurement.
{"formula": "CoNi2", "space_group": "Immm", "property": "barrier to an atom's migration", "of": {"atom": "Ni", "mechanism": "vacancy", "path": "the easiest"}, "method": {"name": "r²SCAN in a supercell, on paths from nudged elastic bands in the learned potential PET-OMat", "program": "The DFT code, with UPET 0.3.1 and ASE 3.30 for the paths", "known_error": "For vacancies in eight pure metals in our tests, plain r²SCAN missed measured barriers by 0.12 eV on average."}, "notes": ["The barrier is the least energy, above the lowest form of one isolated vacancy, at which the hops that were found join into an endless path. The energy to make the vacancy, its binding to other defects, and zero-point motion are left out.", "The supercell has 48 atoms and repeats every 8.6 Å, with the crystal's lattice held. The vacancy is neutral, since the crystal is a metal.", "Each energy has its own size correction, for the strain between the defect and its periodic copies, which the potential finds in a cell of 288 atoms.", "The search follows a limited number of forms and hops, and can miss a lower path.", "Fixed settings of the search for hops, unless a run says otherwise: BFGS relaxes the defect's forms to 0.015 eV/Å or for 150 steps, whichever comes first. Each hop is first relaxed halfway along, in up to 5 of the roomiest ways past the atoms in between. Only hops that may bear on a barrier, and a few more, get a band, by one of those ways. Another way gets one only if its middle lies below that band's top, so a lower way can be missed. A band starts with 5 to 9 images between its ends, and has springs of 1 eV/Å² and the improved tangent. FIRE moves it to 0.3 eV/Å or for 25 steps, and then, with its top image climbing and looser limits for the others, to 0.04 eV/Å or for 80 steps. A band that passes a resting place is split there. A top image that hasn't settled is then moved on its own, by BFGS. A hop is given up if its ends relax to other places, if over 0.12 eV/Å is left on its top image, or if an atom jumps over 2.2 Å between images. In a larger cell BFGS relaxes each form and saddle to 0.01 eV/Å or for 110 steps, with a saddle kept from moving along its unstable mode, or along its band if none is found. It counts as lost there if its fastest atom's distance to one of its 4 nearest neighbours changes by over 0.3 Å. Any band still running 120 minutes into the search is stopped, and so is any relaxation at 180 minutes.", "Fixed settings of the denser bands in PET-OMat: up to 12 hops that still have no saddle, and may decide the easiest path or the barrier that was asked for, get such bands from two starts, and keep the lower. Those have 7 to 35 images between their ends, whatever number the run has set, and springs of 5 eV/Å². FIRE moves them whole for up to 250 steps, and only then do their top images climb, by BFGS. They are given up 220 minutes into the search, and in this potential the search's other two limits on time are 180 minutes longer than usual.", "Fixed settings of DFT's correction of a hop: it takes up to 10 quasi-Newton steps, which start from the potential's force constants and move no atom over 0.2 Å. They end once the next is predicted to change the energy by under 0.02 eV, or 0.06 after the last that is allowed, and that change is added. A saddle whose first forces reach 0.15 eV/Å (rms) is also tested by a step off it, if any step is left.", "The remaining notes are on the crystal's structure and ground state.", "r²SCAN puts the magnetic metals Cr, Fe and Co too low in energy beside many of their compounds, so one that has been made can seem unstable, most of all where that element is among its competing phases.", "r²SCAN can give a metal moments that are too large, or that the real one lacks, and can choose the wrong order."], "caution": "Some of these results are doubtful; see the notes after them.", "values": {"barrier_eV": 1.16, "path_crosses_the_crystal": "along a", "hops_calculated_in_DFT": [{"between": "two Ni sites", "length_Å": 2.44, "direction": "along a", "saddle_above_the_lowest_form_eV": 1.16}, {"between": "two Ni sites", "length_Å": 2.48, "saddle_above_the_lowest_form_eV": 1.28}], "neighbours_of_the_moving_atom": {"at_the_limiting_saddle": "2 Co at 2.26 Å and 4 Ni at 2.30 to 2.61 Å", "nearest_other_atom_there": "Co at 2.67 Å", "nearest_Co_there_had_they_not_moved": "2.13 Å", "nearest_Co_when_it_is_on_its_lattice_site": "5 at 2.47 Å"}, "size_correction_in_the_barrier_eV": 0.0, "by_the_learned_potential_alone": {"barrier_eV": 1.1, "energies_along_the_limiting_hop_without_size_correction_eV": [0.0, 0.3, 0.85, 1.1, 0.84, 0.3, 0.0], "limiting_hop_bows_by_Å": 0.0}}, "structure": {"cell": {"a": 2.444, "b": 3.525, "c": 7.354}, "sites": [["Co", "2a", 0, 0, 0], ["Ni", "4i", 0, 0, 0.334]], "relaxed_in": "r²SCAN", "starting_structure": "a calculated one from the Alexandria database"}, "ground_state": {"method": "r²SCAN", "program": "dft", "energy_above_hull_meV_per_atom": 6, "magnetic_order": "ferromagnetic"}, "notes_on_the_results": {"notes": ["The potential's own figures, the neighbours at the saddle and the size corrections come from structures that the learned potential PET-OMat relaxed and DFT didn't. The potential was trained on PBE.", "For the lowest vacancy, the limiting saddle and the other saddle, DFT's energy is that of a structure which the potential relaxed and DFT didn't, since DFT's forces on it were already small. Only hops between Ni's own sites were tried, though in an alloy a path through another element's may be lower.", "The supercell's net moment is 51.9 μB with the vacancy at rest, and 51.9 at the saddle, where the moving Ni has 0.9. Each was started from one pattern of spins, and other states of the spins or orbitals, which weren't searched, could shift the barrier.", "On the potential's vacancy and saddle, r²SCAN found forces of 0.07 eV/Å (rms), for which the change from relaxing, under 0.02 eV, was only estimated.", "Of 5 candidate hops, the potential has a finished band for 3. With no correction for the cell's size, it has the limiting hop's top at 1.10 eV. The lowest hop that this calculation left to the potential is one of 2.44 Å along c, with its top at 1.17 eV. Those with no finished band include one of 3.45 Å in the ac plane, whose roughly relaxed middle lies at 4.45 eV.", "Joining hops into one network in all three directions takes 1.28 eV, by a calculation that rests partly on structures which only the potential relaxed.", "For such a defect a potential can be much farther from DFT than for a simple ion in a salt. To the potential this lattice is squeezed, with a mean pressure of 4.0 GPa, which can shift its own values. PET-OMat takes no spins as input, and learned mostly from parallel ones.", "In the supercell the potential has 1.10 eV for the saddle that limits its own easiest path, and on the same structures, with no atom moved, a second potential, MACE-MPA-0, has 1.05 eV."]}, "run_times": {"this_property": ["The learned potential PET-OMat, relaxations and nudged elastic bands for a vacancy's hops, then single points of the smaller cell in MACE-MPA-0 (47 atoms, at least 3 paths, minima and saddles relaxed again with 287 atoms): 47 s on 16 vCPUs (Intel Xeon).", "The learned potential PET-OMat, finite-difference Hessian to precondition DFT's steps, 3 runs (47 atoms): 24 to 28 s each on 4 vCPUs (AMD EPYC), summing to 76 s.", "r²SCAN single point, 3 runs (47 atoms, 105 k-points, spin-polarised): 2.2 to 3.5 min each on 16 vCPUs (AMD EPYC), summing to 8.4 min.", "Together these used 2.5 vCPU-hours."]}}